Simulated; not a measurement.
{"formula": "TaNb3Ru6", "space_group": "P2_1/m", "property": "Bader charges", "method": {"name": "r²SCAN, with Bader's analysis of the density", "program": "our DFT code", "known_error": "In our tests on over 100 crystals, our DFT code's and VASP's mean charges of an element differed by 0.01 e in the median, and by about 0.3 e at most, in perchlorates, where our DFT code's match a calculation with all the electrons."}, "notes": ["Sites are numbered by element in the order of the structure's list, and are given only where an element's atoms differ by 0.05 e or more.", "A Bader charge is not an oxidation state: in a salt it's usually smaller, and in an alloy it also counts how the atoms share the space.", "Our own script averages the atoms' charges, and gives any maximum of the density on a bond between two like atoms of a non-metal or metalloid to those atoms.", "Electrons between the atoms, as in an electride, count as an atom's unless the density has a maximum there.", "The values leave out spin–orbit coupling."], "values": {"mean_charges_e": {"Ta": 1.31, "Nb": 1.24, "Ru": -0.84}, "charges_of_unlike_sites_e": {"Nb1": 1.27, "Nb2": 1.25, "Nb3": 1.19, "Ru1": -0.94, "Ru2": -0.89, "Ru3": -0.99, "Ru4": -0.98, "Ru5": -0.41, "Ru6": -0.82}, "mean_basin_volumes_Å3": {"Ta": 12.7, "Nb": 12.9, "Ru": 17.2}}, "structure": {"cell": {"a": 7.616, "b": 4.454, "c": 9.748, "beta": 110.95}, "sites": [["Ta", "2e", 0.0513, 0.25, 0.4118], ["Nb", "2e", 0.2055, 0.25, 0.0168], ["Nb", "2e", 0.4878, 0.25, 0.6277], ["Nb", "2e", 0.6284, 0.25, 0.1954], ["Ru", "2e", 0.1564, 0.25, 0.6993], ["Ru", "2e", 0.3253, 0.25, 0.3267], ["Ru", "2e", 0.5473, 0.25, 0.9149], ["Ru", "2e", 0.7443, 0.25, 0.4928], ["Ru", "2e", 0.8469, 0.25, 0.8254], ["Ru", "2e", 0.9299, 0.25, 0.1321]], "relaxed_in": "r²SCAN", "starting_structure": "a calculated one from the Alexandria database"}, "ground_state": {"method": "r²SCAN", "program": "our DFT code", "energy_above_hull_meV_per_atom": 64, "magnetic_order": "none"}, "run_times": {"this_property": ["Our DFT code, r²SCAN single point with Bader charges (20 atoms, 280 k-points): 72 s on 16 vCPUs (Intel Xeon)."]}}